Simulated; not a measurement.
{"formula": "RbBa2CrCl8", "space_group": "P-1", "property": "magnetic ordering temperature, exchange couplings and magnons", "method": {"name": "r²SCAN+U+rVV10 (U = 1 eV on Cr) fit to collinear orders' energies, with a classical Monte Carlo", "program": "The DFT code and UppASD 6.0.2", "known_error": "On oxides and fluorides with a U it was mostly too low, and came within a quarter of the measured ordering temperature for 7 of 9 in our first test but only 1 of 11 in a second, where it gave 0.1 to 2 times the measured one, and it was far too high for a ferromagnetic iodide."}, "notes": ["The couplings are from the energies of collinear orders, with the relaxed crystal held. 14 runs were made, in cells of up to 24 atoms. The k-meshes have 16 to 18 points.", "The Curie–Weiss temperature is much rougher than an ordering temperature, and can have the wrong sign where couplings compete.", "A coupling's neighbours are the number of such pairs that an atom of its first site has, on average.", "With the same couplings, quantum spins S would have mean-field and Curie–Weiss temperatures (S + 1)/S times as large as these classical ones.", "With a U the couplings and magnons may still be too strong. Classical spins order too low, which can hide that in the temperature.", "The remaining notes are on the crystal's structure and ground state.", "In our tests on five chlorides and bromides, the gap in r²SCAN with a U was up to 1.5 eV too narrow.", "r²SCAN+U+rVV10 can choose the wrong magnetic order, or give one to a crystal that really has none."], "caution": "Some of these results are doubtful; see the notes after them.", "structure": {"cell": {"a": 6.63, "b": 6.118, "c": 9.073, "alpha": 66.85, "beta": 88.12, "gamma": 83.05}, "sites": [["Rb", "1a", 0, 0, 0], ["Ba", "2i", 0.4765, 0.6146, 0.7144], ["Cr", "1g", 0, 0.5, 0.5], ["Cl", "2i", 0.0133, 0.4071, 0.2708], ["Cl", "2i", 0.2379, 0.7693, 0.3811], ["Cl", "2i", 0.2673, 0.1884, 0.623], ["Cl", "2i", 0.6027, 0.7607, 0.9693]], "relaxed_in": "r²SCAN+U+rVV10 (U = 1 eV on Cr)", "starting_structure": "a calculated one from the Alexandria database"}, "values": {"neel_temperature_K": 1.9, "mean_field_temperature_K": 5.1, "curie_weiss_temperature_K": -4.9, "model_keeps_the_order": true, "magnon_bandwidth_meV": 0.89, "fastest_magnon_speed_km_per_s": 0.77, "mean_spins_with_what_they_induce_μB": {"Cr": 3.0}, "chief_couplings": [{"pair": "Cr–Cr", "distance_Å": 6.12, "neighbours": 2, "spins": "opposed", "J_meV": -0.15}, {"pair": "Cr–Cr", "distance_Å": 6.63, "neighbours": 2, "spins": "opposed", "J_meV": -0.5}, {"pair": "Cr–Cr", "distance_Å": 8.46, "neighbours": 2, "spins": "parallel", "J_meV": 0.01}]}, "ground_state": {"method": "r²SCAN+U+rVV10", "program": "dft", "energy_above_hull_meV_per_atom": 64, "magnetic_order": "antiferromagnetic"}, "notes_on_the_results": {"notes": ["They are fitted to E = −Σ J e·e over pairs of unit vectors, so a positive J favours parallel spins. There are 5 couplings, out to 9.1 Å, which take in those of longer bonds. Of the couplings, 2 are too small to tell from none, and taken as none. The fit misses the energies by 0.01 meV per spin, where those energies span 1.3 meV per spin.", "All of one atom's couplings add up to: Cr +1.31 meV. In such a sum each counts as positive where it favours this order. In the model, parallel spins lie 1.3 meV per spin above this order, with the structure held.", "In the model this order is stable against every small turn, so no spiral, canting or other order lies lower.", "In one direction its order has next to no stiffness, since its layers or chains are hardly coupled or since couplings cancel, and a lone layer or chain of such spins never quite orders. So the Monte Carlo's figure is only an estimate: the temperature at which the order spreads across the finite sample that was simulated, or across one of its layers. Whether and where the real crystal orders would depend on its anisotropy and on quantum fluctuations, which are left out.", "The magnons are from linear spin-wave theory without anisotropy. The long waves' speed in the slowest direction couldn't be settled.", "The remaining notes are on the crystal's structure and ground state.", "The crystal's relaxation moved far from the starting structure."]}, "run_times": {"this_property": ["r²SCAN+U+rVV10 single point, 14 runs (24 atoms, spin-polarised): from 14 s to 28 s (both of those: 18 k-points) on 16 vCPUs, summing to 4.6 min.", "UppASD, classical Heisenberg Monte Carlo temperature scan with the model's ground state and spin waves (2 spins and 6 couplings per cell, supercells of some thousands of spins): 20 s on 16 vCPUs (Intel Xeon).", "Together these used 79 vCPU-minutes."]}}